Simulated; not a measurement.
{"title": "Co-reactant's ligand exchange, on α-cristobalite SiO₂(101) with 4.9 single silanols per nm²: first Zr(NMe₂)₄ binds at O–H and loses NMe₂ as HNMe₂; and in this step H₂O replaces the grafted group's NMe₂ with OH, releasing HNMe₂", "sort": "co-reactant's ligand exchange", "process": "Steps of this sort occur in a co-reactant's half-cycle of atomic layer deposition. These molecules and this surface are one of many combinations that were calculated for comparison, and need not be a working process.", "equation": "O–Zr(NMe₂)₃* + H₂O → O–Zr(NMe₂)₂(OH)* + HNMe₂", "notation": "A star marks what is bound to the surface. The atoms before a grafted atom count the surface's hydrogens that its ligands have taken, and it may be bonded to more. NMe₂ is dimethylamido.", "surface": "α-cristobalite SiO₂(101) with 4.9 single silanols per nm², carrying the product of O–H* + Zr(NMe₂)₄ → O–Zr(NMe₂)₃* + HNMe₂. Its Zr atom is bonded to one O and one OH of the face's own", "molecules": ["Zr(NMe₂)₄, tetrakis(dimethylamido)zirconium (TDMAZ)", "H₂O, water", "HNMe₂, dimethylamine"], "series": [{"series": "on several surfaces: first Zr(NMe₂)₄ binds at X–H and loses NMe₂ as HNMe₂; and in this step H₂O replaces the grafted group's NMe₂ with OH, releasing HNMe₂", "what_changes": "the surface", "here": "α-cristobalite SiO₂(101) with 4.9 single silanols per nm²"}, {"series": "on α-cristobalite SiO₂(101) with 4.9 single silanols per nm²: first M(NMe₂)₄ binds at O–H and loses NMe₂ as HNMe₂; and in this step H₂O replaces the grafted group's NMe₂ with OH, releasing HNMe₂", "what_changes": "the central atom M", "here": "Zr"}, {"series": "on α-cristobalite SiO₂(101) with 4.9 single silanols per nm²: first ZrL₄ binds at O–H and loses L as HL; and in this step H₂O replaces the grafted group's L with OH, releasing HL", "what_changes": "the ligand L", "here": "NMe₂"}, {"series": "on α-cristobalite SiO₂(101) with 4.9 single silanols per nm²: first a precursor of Zr binds at O–H and loses NMe₂ as HNMe₂; and in this step H₂O replaces the grafted group's NMe₂ with OH, releasing HNMe₂", "what_changes": "the rest of the precursor", "here": "Zr(NMe₂)₄"}, {"series": "on α-cristobalite SiO₂(101) with 4.9 single silanols per nm²: first Zr(NMe₂)₄ binds at O–H and loses NMe₂ as HNMe₂; and in this step HY replaces the grafted group's NMe₂ with Y, releasing HNMe₂", "what_changes": "the molecule HY", "here": "H₂O"}, {"series": "on α-cristobalite SiO₂(101) with 4.9 single silanols per nm²: first Zr(NMe₂)₄ binds at O–H and loses NMe₂ as HNMe₂; and in this step H₂O replaces the grafted group's NMe₂ with OH, releasing HNMe₂, with or without a helper, whose own adsorption counts in energies from the gas", "what_changes": "the helping molecule", "here": "none"}, {"series": "on α-cristobalite SiO₂(101) with 4.9 single silanols per nm²: H₂O replaces one NMe₂ of grafted Zr(NMe₂)₄ after another", "what_changes": "the number of ligands already replaced", "here": 0}], "method": {"slab": "The slab was cut from the bulk crystal, with two sheets of tetrahedra. Its lowest layers are held at the bulk's places, and their cut bonds are capped with H. Its top was annealed with the learned potential PET-MAD-S 1.6, and r²SCAN+rVV10 then chose among several forms. The cell has r²SCAN+rVV10's own lattice constants. For this record DFT relaxed all but the 40 held atoms of the slab's 139 (ZrSi₃₂C₆H₃₃N₃O₆₄), in a periodic cell of 12.86 by 12.86 Å at 99° (1.63 nm²) that is 25 Å high.", "dft": "Plane-wave PAW DFT in our DFT code, with a cutoff of 540 eV (around which the plane waves fade out), the Γ point alone, Gaussian smearing of 0.01 eV and a dipole correction. Each gas is one molecule in a box, at the same cutoff. Structures were converged on r²SCAN+rVV10's own forces, to 0.03 eV/Å unless a doubt says otherwise, by our optimiser, in which a learned potential only chooses the next point. Each energy is then a single point with a search for lower electronic states, magnetic ones included. The values in HSE06-D3(BJ), rev-vdW-DF2, RPBE and ωB97M-V are such single points on r²SCAN+rVV10's structures, and not those methods' own minima or saddles. RPBE has no dispersion term, so can put a state that dispersion binds, as it does a large adsorbed molecule, far too high.", "search": "Paths were searched with the potential PET-MAD (PET-MAD-S 1.6, learned from r²SCAN without spin), with D3(BJ) added. From 8 choices of reacting atoms it relaxed 224 poses with the bonds half made, tried to climb from 32 of them to saddles, and drove the bonds from 20 other starts, and found 39 paths, repeats included. The choices were of these sorts: at the grafted Zr, with the molecule's hydrogen going straight to the NMe₂; at the grafted Zr, with the molecule's proton passed on by an OH bonded to one Si; at the grafted Zr, with the molecule's proton passed on by an OH bonded to one Si and one Zr. A second learned potential made 166 further searches for saddles and relaxed 200 poses of the adsorbed gas. The path that is given began as the second potential's proposal. 4 of the lowest paths were then tried in DFT. The record gives one that runs downhill from the gas if there is one, and otherwise the lowest, preferring those without side reactions. Each saddle has a negative curvature in DFT, and was followed down on both sides. A lower path, or another reaction altogether, may exist. Any barrier between the gas and the path's start wasn't searched for in DFT.", "zero_point_terms": "They are harmonic, from the vibrations of 21 atoms at and around the reacting bonds, with all the others held. Each is for r²SCAN+rVV10's own states, and needn't suit a method whose value is between others.", "warnings": "The optimiser's points go through the program's interface for dynamics, which can warn of a trajectory's energy whenever the search jumps to an unrelated structure. A real change of electronic state at a given structure shows against its single point, and is then listed as a doubt."}, "known_errors": ["This sort of step missed our check against measurements. Against 4 measured apparent activation energies, of silanes with silica's OH and of water with Al–CH₃, with zero-point terms added, r²SCAN+rVV10 was off by 0.27 eV on average (31% of their mean size), and too low in 2. On the same structures the error was 0.26 eV (30%) in HSE06-D3(BJ), 0.28 eV (33%) in rev-vdW-DF2, 0.48 eV (56%) in RPBE. Of 5 differences over 0.3 eV between those cases, r²SCAN+rVV10 had the right sign in 3, and was off by 0.45 eV (55%) on average. One reference was measured in supercritical CO₂, and one is our slope through two measured rates. No barrier of a metal precursor, or on a nitride, was checked. As a rough test of energies, one molecule's ligand exchanges in r²SCAN+rVV10 released this share of a whole cycle's measured heat, which includes the film's condensation: 72% for Al₂O₃.", "In 97 random steps of this kind, searched with one potential, a second search with twice the tries found a path more than 0.1 eV lower, or one with no barrier, in 16, where barriers averaged 0.9 eV. Three slower ones hadn't ended, and neither search can find a mechanism that wasn't among its routes.", "On our structures, mostly of non-metals, VASP's single points repeated 133 of r²SCAN+rVV10's barriers to 0.008 eV on average (1% of their mean size), and 159 reaction energies to 0.012 eV (1%). A finer k-mesh moved such values by under 0.01 eV on average (under 1%), and by 0.17 eV at most.", "Energies are electronic ones, extrapolated to no smearing, with no zero-point, thermal or entropy terms and no spin–orbit coupling. They hold for this slab and coverage, and the slab's size wasn't varied for this case."], "doubts": ["Some of these results are doubtful; see the notes after them."], "reacting_bonds": {"site_and_mechanism": "at the grafted Zr, with the molecule's proton passed on by an OH bonded to one Si and one Zr", "bonds_to_form": ["Zr112–O140", "H141–O104", "H108–N123"], "bonds_to_break": ["O140–H141", "O104–H108"], "bonds_free_to_break_or_stay": ["Zr112–N123"]}, "outcome": "One saddle was found on the path.", "values": [{"quantity": "barrier, with further reactions", "definition": "The energy of the saddle less that of the path's start. It isn't that of the equation as written, since other bonds have changed too (in the saddle, H109–N132 formed; in the path's start, H109–N132 formed).", "eV": {"r²SCAN+rVV10": 0.09, "HSE06-D3(BJ)": 0.12, "rev-vdW-DF2": 0.08, "RPBE": 0.15, "ωB97M-V": 0.2}, "agreement": "The slab's 4 methods with dispersion span 0.12 eV.", "zero_point_term_to_add_eV": {"r²SCAN+rVV10": -0.11}}, {"quantity": "saddle's energy from the gas, with further reactions", "definition": "The energy of the saddle less that of the reactants apart. It's negative where the saddle lies below the gas's level. It isn't that of the equation as written, since other bonds have changed too (in the saddle, H109–N132 formed).", "eV": {"r²SCAN+rVV10": -0.95, "HSE06-D3(BJ)": -0.85, "rev-vdW-DF2": -0.91, "RPBE": -0.33, "ωB97M-V": -0.77}, "agreement": "The slab's 4 methods with dispersion agree on the sign, and span 0.18 eV, or 19% of r²SCAN+rVV10's value. RPBE, without dispersion, has the same sign as r²SCAN+rVV10.", "zero_point_term_to_add_eV": {"r²SCAN+rVV10": 0.07}}, {"quantity": "reverse barrier, with further reactions", "definition": "The energy of the saddle less that of the path's end. It isn't that of the equation as written, since other bonds have changed too (in the saddle, H109–N132 formed; in the path's end, H109–N132 formed).", "eV": {"r²SCAN+rVV10": 0.48, "HSE06-D3(BJ)": 0.51, "rev-vdW-DF2": 0.46, "RPBE": 0.58, "ωB97M-V": 0.65}, "agreement": "The slab's 4 methods with dispersion span 0.19 eV, or 40% of r²SCAN+rVV10's value.", "zero_point_term_to_add_eV": {"r²SCAN+rVV10": -0.16}}, {"quantity": "adsorption energy", "definition": "The energy of the adsorbed complex less that of the reactants apart. It's negative where the gas binds, before it reacts. Only places near the reacting sites were searched.", "eV": {"r²SCAN+rVV10": -0.79, "HSE06-D3(BJ)": -0.62, "rev-vdW-DF2": -0.64, "RPBE": -0.06, "ωB97M-V": -0.75}, "agreement": "The slab's 4 methods with dispersion agree on the sign, and span 0.17 eV, or 22% of r²SCAN+rVV10's value. RPBE, without dispersion, has the same sign as r²SCAN+rVV10.", "zero_point_term_to_add_eV": {"r²SCAN+rVV10": 0.12}}, {"quantity": "reaction energy, with further reactions", "definition": "The energy of the products apart less that of the reactants apart. It's negative where the step releases energy. The surface after was relaxed from this path's end, and may not be in its lowest form. It isn't that of the equation as written, since other bonds have changed too (in the surface after the step, H109–N132 formed).", "eV": {"r²SCAN+rVV10": -1.51, "HSE06-D3(BJ)": -1.35, "rev-vdW-DF2": -1.33, "RPBE": -1.37, "ωB97M-V": -1.65}, "agreement": "The slab's 4 methods with dispersion agree on the sign, and span 0.32 eV, or 21% of r²SCAN+rVV10's value. RPBE, without dispersion, has the same sign as r²SCAN+rVV10.", "zero_point_term_to_add_eV": {"r²SCAN+rVV10": 0.13}}, {"quantity": "reaction energy to the lowest product found", "definition": "The same equation's energy, to the lowest product of a separate search over sites and conformers, which a learned potential proposed and DFT relaxed. No path to that product was calculated. This case's series take this value. Its route or site, before it relaxed: at the grafted Zr, with the molecule's proton passed on by an OH bonded to one Si. In it O97 is bonded to H141 and Si73; Zr112 is bonded to O98, N132, O140, N123 and O104; O140 is bonded to H142 and Zr112; H141 is bonded to O97.", "eV": {"r²SCAN+rVV10": -0.66, "HSE06-D3(BJ)": -0.62, "rev-vdW-DF2": -0.6, "RPBE": -0.94, "ωB97M-V": -0.68}, "agreement": "The slab's 4 methods with dispersion agree on the sign, and span 0.08 eV, or 12% of r²SCAN+rVV10's value. RPBE, without dispersion, has the same sign as r²SCAN+rVV10."}, {"quantity": "reaction energy before anything leaves, with further reactions", "definition": "The energy of the path's end less that of the reactants apart. It isn't that of the equation as written, since other bonds have changed too (in the path's end, H109–N132 formed).", "eV": {"r²SCAN+rVV10": -1.43, "HSE06-D3(BJ)": -1.36, "rev-vdW-DF2": -1.37, "RPBE": -0.91, "ωB97M-V": -1.42}, "agreement": "The slab's 4 methods with dispersion agree on the sign, and span 0.07 eV, or 5% of r²SCAN+rVV10's value. RPBE, without dispersion, has the same sign as r²SCAN+rVV10.", "zero_point_term_to_add_eV": {"r²SCAN+rVV10": 0.22}}, {"quantity": "desorption energy of what leaves, with further reactions", "definition": "The energy of the products apart less that of the path's end. It includes the surface's relaxation afterwards, and no barrier to it was searched for. It isn't that of the equation as written, since other bonds have changed too (in the surface after the step, H109–N132 formed; in the path's end, H109–N132 formed).", "eV": {"r²SCAN+rVV10": -0.08, "HSE06-D3(BJ)": 0.01, "rev-vdW-DF2": 0.04, "RPBE": -0.46, "ωB97M-V": -0.23}, "agreement": "The slab's 4 methods with dispersion disagree on the sign, and span 0.27 eV. RPBE, without dispersion, has the same sign as r²SCAN+rVV10.", "zero_point_term_to_add_eV": {"r²SCAN+rVV10": -0.1}}], "notes": ["No rate is given, since the barrier or the vibrations that were calculated don't support one."], "states": {"about": "All of these are r²SCAN+rVV10's, unless a key names another method. An atom's number is its place in the cell, and a bonded neighbour is any atom within about 1.3 times the sum of the covalent radii, which at a saddle can be a mere contact. Energies count from the surface before the step, with any arriving gas far away. An imaginary wavenumber is from DFT's curvature along a direction that the optimiser's model gave, so its size is a lower limit. Stiff vibrations are the harmonic ones above 1300 cm⁻¹, of the atoms around the reacting bonds alone. A slab's gap and edges are those of the whole thin slab at its k-points, surface states and underside included, so they aren't the material's own. Where a molecule has no bound empty level, its LUMO is a state of its box. The dipole is the whole cell's, and is positive where its positive end is on top.", "in_order": [{"state": "the surface before the step", "is": "a minimum", "lengths_Å": {"H108–N123": 3.98, "O104–H108": 0.97, "Zr112–N123": 2.15}, "bonded_neighbours_Å": {"O104": "H108 0.97, Si81 1.65, Zr112 2.57", "H108": "O104 0.97", "Zr112": "O98 2.01, O104 2.57, N132 2.04, N114 2.05, N123 2.15", "N123": "C122 1.46, C124 1.47, Zr112 2.15"}, "bader_charges_e": {"O104": -1.46, "H108": 0.63, "Zr112": 2.47, "N123": -1.26}, "gap_eV": {"r²SCAN+rVV10": 3.81, "HSE06-D3(BJ)": 4.58}, "band_edges_from_the_vacuum_eV": {"r²SCAN+rVV10": {"highest_filled": -4.99, "lowest_empty": -1.18}, "HSE06-D3(BJ)": {"highest_filled": -5.61, "lowest_empty": -1.03}}, "dipole_e_Å": 0.34}, {"state": "the arriving gas", "is": "a molecule of H₂O", "lengths_Å": {"O140–H141": 0.96}, "stiff_vibrations_per_cm": [1642, 3811, 3913], "bonded_neighbours_Å": {"O140": "H141 0.96, H142 0.96", "H141": "O140 0.96"}, "bader_charges_e": {"O140": -1.13, "H141": 0.57}, "homo_lumo_gap_eV": {"r²SCAN+rVV10": 7.22, "HSE06-D3(BJ)": 7.97}}, {"state": "the adsorbed complex", "is": "a minimum off the path, the lowest that was found with the gas whole, which may lie at another site", "energy_eV": -0.79, "lengths_Å": {"O140–H141": 0.97, "O140–Zr112": 2.35, "H142–O69": 1.85}, "bonded_neighbours_Å": {"O69": "Si64 1.62, Si74 1.64", "Zr112": "N132 2.04, N114 2.10, N123 2.18, O98 2.09, O140 2.35, O104 2.53", "O140": "H142 0.97, H141 0.97, Zr112 2.35", "H141": "O140 0.97", "H142": "O140 0.97"}, "bader_charges_e": {"O69": -1.68, "Zr112": 2.52, "O140": -1.25, "H141": 0.63, "H142": 0.62, "sum over the atoms from the gas": 0.01}, "gap_eV": {"r²SCAN+rVV10": 3.56, "HSE06-D3(BJ)": 4.36}, "dipole_e_Å": 0.08}, {"state": "the path's start", "is": "a minimum", "energy_eV": -1.05, "lengths_Å": {"Zr112–O140": 2.26, "H141–O104": 1.62, "H108–N123": 1.79, "O140–H141": 1.0, "O104–H108": 1.0, "Zr112–N123": 2.08}, "bonded_neighbours_Å": {"O104": "H108 1.00, Si81 1.63", "H108": "O104 1.00", "Zr112": "O98 1.95, O140 2.26, N114 2.03, N123 2.08, N132 2.30", "N123": "C124 1.46, C122 1.46, Zr112 2.08", "O140": "H142 0.97, H141 1.00, Zr112 2.26", "H141": "O140 1.00"}, "bader_charges_e": {"O104": -1.47, "H108": 0.61, "Zr112": 2.51, "N123": -1.27, "O140": -1.29, "H141": 0.65, "sum over the atoms from the gas": 0.01}, "gap_eV": {"r²SCAN+rVV10": 4.09, "HSE06-D3(BJ)": 5.08}, "dipole_e_Å": 1.07, "other_bonds_since_the_reactants": "H109–N132 formed, and O104–Zr112 and O105–H109 parted"}, {"state": "the saddle", "is": "a saddle", "energy_eV": -0.95, "lengths_Å": {"Zr112–O140": 2.21, "H141–O104": 1.46, "H108–N123": 1.31, "O140–H141": 1.04, "O104–H108": 1.19, "Zr112–N123": 2.19}, "angles_deg": {"H141–O140–Zr112": 105, "N123–Zr112–O140": 81, "O140–H141–O104": 157, "H108–O104–H141": 83, "O104–H108–N123": 173, "Zr112–N123–H108": 94}, "imaginary_wavenumber_per_cm": 692, "bonded_neighbours_Å": {"O104": "H108 1.19, Si81 1.61", "H108": "O104 1.19, N123 1.31", "Zr112": "O98 1.93, O140 2.21, N114 2.01, N123 2.19, N132 2.30", "N123": "H108 1.31, C124 1.47, C122 1.47, Zr112 2.19", "O140": "H142 0.97, H141 1.04, Zr112 2.21", "H141": "O140 1.04"}, "bader_charges_e": {"O104": -1.51, "H108": 0.56, "Zr112": 2.53, "N123": -1.25, "O140": -1.31, "H141": 0.66}, "gap_eV": {"r²SCAN+rVV10": 4.09, "HSE06-D3(BJ)": 5.11}, "dipole_e_Å": 1.26, "other_bonds_since_the_reactants": "H109–N132 formed, and O104–Zr112 and O105–H109 parted"}, {"state": "the path's end", "is": "a minimum", "energy_eV": -1.43, "lengths_Å": {"Zr112–O140": 2.02, "H141–O104": 0.99, "H108–N123": 1.03, "O140–H141": 1.63, "O104–H108": 1.79, "Zr112–N123": 2.38}, "bonded_neighbours_Å": {"O104": "H141 0.99, Si81 1.62", "H108": "N123 1.03", "Zr112": "O98 1.92, O140 2.02, N114 2.01, N132 2.36, N123 2.38", "N123": "H108 1.03, C124 1.47, C122 1.48, Zr112 2.38", "O140": "H142 0.97, Zr112 2.02", "H141": "O104 0.99"}, "bader_charges_e": {"O104": -1.5, "H108": 0.46, "Zr112": 2.54, "N123": -1.16, "O140": -1.3, "H141": 0.65}, "gap_eV": {"r²SCAN+rVV10": 4.18, "HSE06-D3(BJ)": 5.12}, "dipole_e_Å": 1.3, "other_bonds_since_the_reactants": "H109–N132 formed, and O104–Zr112 and O105–H109 parted"}, {"state": "the surface after the step", "is": "a minimum", "lengths_Å": {"Zr112–O140": 2.02, "H141–O104": 0.96, "O140–H141": 2.24}, "stiff_vibrations_per_cm": [1417, 3463, 3824, 3892], "bonded_neighbours_Å": {"O104": "H141 0.96, Si81 1.63, Zr112 2.55", "Zr112": "O98 2.02, O140 2.02, O105 2.15, O104 2.55, N114 2.04, N132 2.43", "O140": "H142 0.96, Zr112 2.02", "H141": "O104 0.96"}, "bader_charges_e": {"O104": -1.47, "Zr112": 2.62, "O140": -1.25, "H141": 0.65}, "gap_eV": {"r²SCAN+rVV10": 4.06, "HSE06-D3(BJ)": 4.86}, "band_edges_from_the_vacuum_eV": {"r²SCAN+rVV10": {"highest_filled": -5.07, "lowest_empty": -1.0}, "HSE06-D3(BJ)": {"highest_filled": -5.68, "lowest_empty": -0.82}}, "dipole_e_Å": 0.61, "other_bonds_since_the_reactants": "O105–Zr112 and H109–N132 formed, and O105–H109 parted"}, {"state": "the leaving gas", "is": "a molecule of C₂H₇N", "lengths_Å": {"H108–N123": 1.01}, "bonded_neighbours_Å": {"H108": "N123 1.01", "N123": "H108 1.01, C122 1.45, C124 1.45"}, "bader_charges_e": {"H108": 0.34, "N123": -1.03}, "homo_lumo_gap_eV": {"r²SCAN+rVV10": 5.15, "HSE06-D3(BJ)": 5.6}}]}, "structures": {"about": "Positions in Å of the reacting groups and the atoms that hold them, with the vacuum along +z. The slab is periodic in its plane, so two bonded atoms may be printed a cell apart. The minima and saddles are r²SCAN+rVV10's.", "the path's start": "Si81 5.12 12.39 12.75; O98 1.27 11.16 13.89; O104 5.00 11.72 14.24; H108 4.46 12.20 14.93; Zr112 1.91 11.27 15.73; N114 1.10 9.97 17.05; C122 3.51 14.08 15.93; N123 3.36 12.67 16.26; C124 4.17 12.28 17.42; H125 2.80 14.37 15.15; H126 4.53 14.31 15.58; H127 3.33 14.71 16.81; H128 4.02 11.22 17.66; H129 5.24 12.41 17.22; H130 3.91 12.87 18.30; N132 0.27 12.85 16.04; O140 3.61 9.85 15.28; H141 4.29 10.36 14.76; H142 3.73 8.93 14.99", "the saddle": "Si81 5.12 12.37 12.79; O98 1.26 11.13 13.87; O104 5.01 11.73 14.27; H108 4.36 12.24 15.12; Zr112 1.98 11.25 15.65; N114 1.13 9.95 16.93; C122 3.57 14.10 15.81; N123 3.60 12.65 16.11; C124 4.42 12.37 17.29; H125 2.84 14.32 15.04; H126 4.56 14.43 15.47; H127 3.32 14.68 16.71; H128 4.48 11.30 17.46; H129 5.44 12.74 17.16; H130 4.00 12.85 18.19; N132 0.47 12.92 16.10; O140 3.69 9.92 15.25; H141 4.37 10.51 14.73; H142 3.85 9.02 14.94", "the path's end": "Si81 5.14 12.33 12.77; O98 1.17 11.18 13.81; O104 5.15 11.73 14.27; H108 4.17 12.41 15.62; Zr112 1.82 11.15 15.62; N114 0.75 9.80 16.66; C122 3.36 14.17 16.11; N123 3.48 12.71 16.32; C124 4.09 12.40 17.62; H125 2.76 14.37 15.21; H126 4.35 14.61 16.00; H127 2.86 14.63 16.96; H128 4.33 11.33 17.67; H129 5.02 12.96 17.76; H130 3.41 12.66 18.43; N132 0.36 12.90 16.20; O140 3.53 10.08 15.40; H141 4.60 10.94 14.53; H142 3.74 9.18 15.11"}, "notes_on_the_results": {"doubts": ["The prepared surface is metastable. In r²SCAN+rVV10 the step before also gave a product 0.29 eV lower, in which a further proton or ligand had moved.", "The search met a form of the surface in which one of the step's bonds had already parted, 1.00 eV lower in r²SCAN+rVV10. The energies count from the prepared surface, which is therefore only metastable.", "What leaves is still bonded at the path's end (Zr112–N123), yet its leaving costs little or nothing. The surface's rearrangement afterwards probably hides that cost, so the desorption energy and the largest rise may be far too low.", "By the path's start, H109–N132 formed, and O105–H109 parted too. The equation doesn't show that, and the energies include it.", "Another proposed path, which might be lower, came to nothing in DFT. Its hardest step came after the ligand was freed.", "One of the potential's lowest adsorbed complexes reacted as DFT relaxed it, by this step or another, so there may be a way with no barrier, or a deeper well before the saddle.", "The barrier counts from the path's start, in which a bond has already changed, and which lies 0.26 eV below the whole adsorbed gas."]}, "run_times": ["search for the lowest product with the learned potential PET-MAD and D3(BJ), 2 runs (142 to 149 atoms): 701 to 1,215 s each on 16 vCPUs (AMD EPYC).", "first guesses at the step's saddles with the learned potential PET-MAD and D3(BJ), 2 runs (142 to 149 atoms): 627 to 707 s each on 16 vCPUs (AMD EPYC).", "relaxations with a learned potential, and not DFT, 3 runs (132 to 142 atoms): 35 to 58 s each on one shared H100.", "checks of the proposed structures with the learned potential PET-MAD and D3(BJ), 3 runs (142 to 149 atoms): 53 to 632 s each on 8 vCPUs (AMD EPYC, Intel Xeon).", "r²SCAN+rVV10 relaxation in our DFT code, with the learned potential PET-MAD choosing the steps, 17 runs (112 to 142 atoms): 32 to 290 s each on 16 vCPUs (AMD EPYC).", "r²SCAN+rVV10 single point in our DFT code, with a search for lower electronic states, 20 runs (112 to 142 atoms): 43 to 119 s each on 16 vCPUs (AMD EPYC, Intel Xeon).", "r²SCAN+rVV10 relaxation of a molecule in our DFT code, with the learned potential PET-MAD choosing the steps (37 atoms): 56 s on 16 vCPUs (AMD EPYC).", "r²SCAN+rVV10 single point of a molecule in our DFT code, with a search for lower electronic states (37 atoms): 48 s on 16 vCPUs (AMD EPYC).", "search for the step's paths with the learned potential PET-MAD and D3(BJ) (142 atoms): 6,605 s on 16 vCPUs (AMD EPYC).", "searches for saddles and their ends with a learned potential, and not DFT, 3 runs (142 atoms): 32 to 444 s each on one shared H100.", "turning groups about their bonds, with no energies: 3 s on 4 vCPUs (AMD EPYC).", "r²SCAN+rVV10 relaxation of a molecule in our DFT code, with the learned potential PET-MAD choosing the steps, 3 runs (3 to 10 atoms): 12 to 42 s each on 8 vCPUs (AMD EPYC).", "r²SCAN+rVV10 single point of a molecule in our DFT code, with a search for lower electronic states, 3 runs (3 to 10 atoms): 15 to 31 s each on 8 vCPUs (AMD EPYC).", "r²SCAN+rVV10 search for saddles and their ends in our DFT code, with the learned potential PET-MAD choosing the steps (142 atoms): 4,454 s on 16 vCPUs (AMD EPYC).", "rev-vdW-DF2 single point in our DFT code, with a search for lower electronic states, 3 runs (132 to 142 atoms): 55 to 66 s each on 16 vCPUs (AMD EPYC).", "RPBE single point in our DFT code, with a search for lower electronic states, 3 runs (132 to 142 atoms): 36 to 47 s each on 16 vCPUs (AMD EPYC).", "HSE06-D3(BJ) single point in our DFT code, with a search for lower electronic states, 3 runs (132 to 142 atoms): 13 to 22 s each on one H200.", "ωB97M-V single point in our DFT code, with a search for lower electronic states, 3 runs (132 to 142 atoms): 27 to 34 s each on one H200.", "rev-vdW-DF2 single point of a molecule in our DFT code, with a search for lower electronic states, 2 runs (3 to 10 atoms): 11 to 20 s each on 8 vCPUs (AMD EPYC).", "RPBE single point of a molecule in our DFT code, with a search for lower electronic states, 2 runs (3 to 10 atoms): 6 to 12 s each on 8 vCPUs (AMD EPYC).", "HSE06-D3(BJ) single point of a molecule in our DFT code, with a search for lower electronic states, 2 runs (3 to 10 atoms): 12 to 22 s each on 8 vCPUs (AMD EPYC).", "ωB97M-V single point of a molecule in our DFT code, with a search for lower electronic states, 2 runs (3 to 10 atoms): 34 to 69 s each on 8 vCPUs (AMD EPYC).", "rev-vdW-DF2 single points on 4 structures in our DFT code, with a search for lower electronic states (142 atoms): 237 s on 16 vCPUs (AMD EPYC).", "RPBE single points on 4 structures in our DFT code, with a search for lower electronic states (142 atoms): 162 s on 16 vCPUs (AMD EPYC).", "HSE06-D3(BJ) single points on 4 structures in our DFT code, with a search for lower electronic states (142 atoms): 48 s on one H200.", "ωB97M-V single points on 4 structures in our DFT code, with a search for lower electronic states (142 atoms): 94 s on one H200.", "r²SCAN+rVV10 force constants by finite differences in our DFT code, 6 runs (132 to 142 atoms): 1,076 to 2,516 s each on 16 vCPUs (Intel Xeon).", "r²SCAN+rVV10 force constants by finite differences in our DFT code, 2 runs (3 to 10 atoms): 35 to 248 s each on 8 vCPUs (AMD EPYC)."]}